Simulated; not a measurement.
{"formula": "Sr2PtAgIn4", "space_group": "Amm2", "property": "relaxed structure and formation energy", "method": {"name": "r²SCAN", "program": "dft", "known_error": "On alloys and other crystals with few anions or none in our tests, it missed measured formation enthalpies by 0.05 eV per atom and volumes by 1.5% on average. Its competing phases and elements may have used any of our builds. Put on one zero, their energies agreed within 0.13 meV per atom in nine of ten, but about one magnetic run in fifty ended in another state."}, "notes": ["A learned potential took the relaxation's first steps, and DFT finished it. No distortion of lower symmetry was looked for, except any that an order of spins or orbitals brings, so the crystal may be unstable against one.", "The values with spin–orbit coupling rest on a further run, with no atom moved. All the others leave it out.", "The hull is built from a list of measured and predicted phases of these elements, in the same method. Most of those were relaxed by a learned potential and then loosely by DFT, which in a few left the potential's cell as it was.", "In our tests the cohesive energies of 22 transition metals missed by 0.4 eV per atom on average, and a compound carries its elements' errors in proportion.", "The states at the Fermi level are averaged over about 0.1 eV.", "A label such as Sr1 counts that element's sites, in the structure's order.", "The formation energy is relative to fcc Sr (ferromagnetic in r²SCAN, unlike the real metal; the moments lower that metal by about 8 meV per Sr atom), fcc Pt, fcc Ag and tetragonal In.", "Our list of phases has no other structure of this formula, so none was compared."], "structure": {"cell": {"a": 7.861, "b": 4.597, "c": 11.215}, "sites": [["Sr", "2a", 0, 0, 0], ["Sr", "2b", 0.5, 0, 0.1278], ["Pt", "2a", 0, 0, 0.2797], ["Ag", "2b", 0.5, 0, 0.8444], ["In", "4c", 0.1907, 0, 0.7125], ["In", "4c", 0.2985, 0, 0.415]], "relaxed_in": "r²SCAN", "before_relaxation": {"source": "a calculated one from the Open Quantum Materials Database", "space_group": "Amm2", "cell": {"a": 8.015, "b": 4.596, "c": 11.194}, "sites": [["Sr", "2a", 0, 0, 0], ["Sr", "2b", 0.5, 0, 0.1268], ["Pt", "2a", 0, 0, 0.2818], ["Ag", "2b", 0.5, 0, 0.842], ["In", "4c", 0.1919, 0, 0.71], ["In", "4c", 0.2978, 0, 0.4169]]}}, "values": {"formation_energy_eV_per_atom": -0.607, "energy_above_hull_meV_per_atom": 26, "cohesive_energy_eV_per_atom": 3.32, "band_gap_eV": 0.0, "states_at_fermi_level_per_eV_per_atom": 0.38, "unenhanced_sommerfeld_coefficient_mJ_per_K2_per_mol_of_atoms": 0.9, "density_g_per_cm3": 7.68, "volume_Å3_per_atom": 25.33, "magnetic_order": "none", "formation_energy_with_spin_orbit_eV_per_atom": -0.601, "band_gap_with_spin_orbit_eV": 0.0, "states_at_fermi_level_with_spin_orbit_per_eV_per_atom": 0.38, "dimensions_of_bonding": 3, "is_polar": true, "nearest_neighbours_Å": {"Pt–In": 2.79, "Ag–In": 2.85, "Sr–Pt": 3.14, "Sr–Ag": 3.18}, "neighbours": {"Sr1": "3 Pt (1 at 3.14 and 2 at 3.37 Å) and 10 In (4 at 3.42, 2 at 3.56 and 4 at 3.63 Å)", "Sr2": "3 Ag (1 at 3.18 and 2 at 3.34 Å) and 10 In (4 at 3.48, 2 at 3.59 and 4 at 3.67 Å)", "Pt": "6 In (2 at 2.79 and 4 at 2.85 Å) and 3 Sr (1 at 3.14 and 2 at 3.37 Å)", "Ag": "6 In (2 at 2.85 and 4 at 2.90 Å) and 3 Sr (1 at 3.18 and 2 at 3.34 Å)", "In1": "2 Pt at 2.85 Å, 1 Ag at 2.85 Å, 4 In (1 at 3.00, 2 at 3.34 and 1 at 3.44 Å) and 5 Sr (2 at 3.48, 1 at 3.56 and 2 at 3.63 Å)", "In2": "1 Pt at 2.79 Å, 2 Ag at 2.90 Å, 4 In (1 at 3.17, 2 at 3.34 and 1 at 3.44 Å) and 5 Sr (2 at 3.42, 1 at 3.59 and 2 at 3.67 Å)"}, "lowest_mixture_of_other_formulas": [{"formula": "SrPtIn2", "space_group": "Cmcm", "share_of_atoms": 0.5, "formation_energy_eV_per_atom": -0.8, "structure_is_from": "the Materials Project"}, {"formula": "SrIn2", "space_group": "P6_3/mmc", "share_of_atoms": 0.375, "formation_energy_eV_per_atom": -0.621, "structure_is_from": "the Materials Project"}, {"formula": "Ag", "share_of_atoms": 0.125}], "energy_above_that_mixture_meV_per_atom": 26}, "notes_on_the_results": {"notes": ["No moments survive from a start with parallel spins."]}, "run_times": {"relaxation_and_ground_state": ["The learned potential PET-MAD, first guess at the structure, which DFT may not use (8 atoms): 12 s on 4 vCPUs (AMD EPYC).", "r²SCAN single point, 4 runs (8 atoms): from 17 s (48 k-points, spin-polarised) to 40 s (480 k-points) on 4 vCPUs (AMD EPYC), summing to 1.7 min.", "r²SCAN relaxation, 2 runs (8 atoms): 16 s (240 k-points, 6 steps) and 19 s (480 k-points, 5 steps) on 16 vCPUs (AMD EPYC).", "r²SCAN single point with band energies (8 atoms, 240 k-points, bands at 172 k-points): 20 s on 16 vCPUs (AMD EPYC).", "r²SCAN single point with density of states (8 atoms, 108 k-points, 864-point k-mesh for the density of states): 16 s on 16 vCPUs (AMD EPYC).", "r²SCAN+SOC single point with density of states (8 atoms, 108 k-points, 864-point k-mesh for the density of states): 39 s on 16 vCPUs (AMD EPYC).", "Together these used 37 vCPU-minutes."]}}